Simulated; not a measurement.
{"formula": "Y5AuTe4", "space_group": "I4/m", "property": "Bader charges", "method": {"name": "r²SCAN+rVV10, with Bader's analysis of the density", "program": "our DFT code", "known_error": "In our tests on over 100 crystals, our DFT code's and VASP's mean charges of an element differed by 0.01 e in the median, and by about 0.3 e at most, in perchlorates, where our DFT code's match a calculation with all the electrons."}, "notes": ["A Bader charge is not an oxidation state: in a salt it's usually smaller, and in an alloy it also counts how the atoms share the space.", "Our own script averages the atoms' charges, and gives any maximum of the density on a bond between two like atoms of a non-metal or metalloid to those atoms.", "Electrons between the atoms, as in an electride, count as an atom's unless the density has a maximum there.", "The values leave out spin–orbit coupling."], "values": {"mean_charges_e": {"Y": 1.71, "Au": -2.54, "Te": -1.5}, "mean_basin_volumes_Å3": {"Y": 16.8, "Au": 40.2, "Te": 40.3}}, "structure": {"cell": {"a": 9.663, "c": 6.117}, "sites": [["Y", "2a", 0, 0, 0], ["Y", "8h", 0.2232, 0.4035, 0], ["Au", "2b", 0, 0, 0.5], ["Te", "8h", 0.0903, 0.6934, 0]], "relaxed_in": "r²SCAN+rVV10", "starting_structure": "a calculated one from the Alexandria database"}, "ground_state": {"method": "r²SCAN+rVV10", "program": "our DFT code", "energy_above_hull_meV_per_atom": 21, "magnetic_order": "none"}, "run_times": {"this_property": ["Our DFT code, r²SCAN+rVV10 single point with Bader charges (10 atoms, 320 k-points): 13 s on 16 vCPUs (AMD EPYC)."]}}